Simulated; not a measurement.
{"material": "amorphous Co₇₀Hf₁₈Al₁₂", "nominal_atomic_percent": {"Al": 12.0, "Co": 70.0, "Hf": 18.0}, "how_its_cells_were_made": "The learned potential PET-OMat-S 1.0 cooled 4 melts of about 100 atoms (starting temperature 2100 to 2300 K) at 23 to 25 K/ps, with its pressure corrected to DFT's, to 45% of their starting temperature, and then to 300 K in a few ps. VASP, in r²SCAN at one k-point, with collinear spin from a ferromagnetic start, then relaxed each glass's atoms and volume at 0 K. So fast a quench leaves more disorder than a real glass has, and the composition may really crystallise or unmix.", "cell": "Number 1 of 4. One cell's values scatter about the glass's.", "atoms_in_the_cell": {"Al": 12, "Co": 70, "Hf": 18}, "structure": {"method": "A learned potential's quench, relaxed in r²SCAN by VASP.", "cubic_cell_side_angstrom": 10.906, "positions_angstrom": {"Al": [[3.01, 6.54, 9.61], [3.17, 3.98, 5.25], [6.55, 1.8, 5.65], [0.21, 2.84, 5.09], [5.36, 9.73, 7.7], [1.34, 0.84, 1.49], [6.77, 6.43, 9.13], [3.1, 10.57, 3.8], [4.31, 3.78, 0.4], [2.16, 2.19, 3.56], [9.71, 9.03, 10.86], [2.43, 3.53, 9.33]], "Co": [[7.59, 5.94, 0.62], [4.77, 4.93, 8.79], [6.92, 6.81, 3.92], [7.21, 10.61, 9.71], [4.24, 6.06, 3.79], [3.19, 9.46, 6.49], [8.05, 8.07, 5.64], [7.69, 10.05, 1.28], [10.75, 1.05, 6.66], [1.09, 6.86, 3.73], [3.46, 8.18, 0.49], [7.87, 3.42, 1.28], [7.22, 8.24, 10.7], [2.8, 7.04, 5.44], [0.96, 7.5, 10.59], [8.37, 5.49, 5.41], [5.55, 9.85, 0.51], [8.39, 0.95, 7.38], [4.73, 5.74, 6.19], [0.56, 0.31, 3.83], [1.52, 4.56, 3.42], [10.01, 10.72, 8.67], [1.46, 9.09, 4.93], [10.24, 9.1, 3.99], [1.2, 5.26, 5.77], [6.57, 4.21, 10.35], [4.84, 3.37, 6.86], [5.13, 8.32, 9.64], [9.32, 7.06, 3.77], [2.13, 3.27, 1.28], [0.56, 2.26, 10.63], [1.94, 0.77, 5.67], [1.89, 7.66, 7.52], [9.3, 4.24, 10.51], [2.94, 1.32, 10.44], [3.49, 10.36, 1.25], [8.02, 1.22, 2.29], [3.92, 3.83, 2.88], [9.2, 6.86, 9.99], [7.69, 2.28, 9.46], [7.12, 10.28, 5.9], [8.21, 5.2, 2.76], [6.02, 2.68, 2.71], [8.26, 3.16, 3.77], [10.25, 4.96, 4.14], [4.69, 0.06, 9.64], [8.81, 2.88, 5.95], [6.69, 6.56, 6.66], [4.37, 1.93, 4.5], [9.9, 10.49, 2.11], [4.82, 0.05, 5.68], [8.84, 6.26, 7.72], [0.78, 4.61, 0.06], [0.65, 10.48, 10.54], [10.13, 4.6, 6.67], [3.89, 1.6, 1.97], [8.43, 7.87, 1.82], [1.55, 3.15, 7.08], [2.85, 5.26, 7.44], [4.31, 7.47, 7.65], [0.97, 9.91, 7.14], [7.8, 9.25, 3.65], [5.1, 6.2, 10.86], [10.66, 8.4, 8.6], [3.24, 8.23, 3.21], [9.61, 9.8, 6.29], [1.23, 1.04, 8.64], [5.06, 2.68, 9.24], [5.77, 5.1, 2.03], [6.16, 1.08, 7.95]], "Hf": [[10.16, 2.83, 8.48], [5.85, 0.02, 3.18], [10.6, 7.34, 6.07], [2.73, 6.03, 1.57], [6.1, 4.36, 4.62], [1.18, 8.87, 1.89], [5.58, 7.79, 1.99], [2.63, 9.5, 9.35], [10.42, 6.19, 1.46], [3.55, 1.29, 7.59], [6.09, 1.46, 0.42], [9.04, 0.72, 4.54], [5.21, 8.37, 5.1], [10.43, 3.01, 2.21], [8.1, 8.83, 8.2], [9.32, 1.08, 0.02], [0.41, 5.73, 8.71], [7.18, 3.96, 7.65]]}}, "density": {"method": "The volume that VASP's r²SCAN gave after the learned potential's quench.", "known_error": "Against 31 measured amorphous metals it was 3% high on average, and its root-mean-square error in a change was 9%.", "g_per_cm3": 9.81}}